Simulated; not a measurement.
{"material": "amorphous Sn₆₀In₂₆Ga₁₄ oxide", "nominal_atomic_percent": {"Ga": 5.0, "In": 9.29, "O": 64.29, "Sn": 21.43}, "how_its_cells_were_made": "The learned potential PET-MAD-S 1.6 cooled 6 melts of about 98 atoms (starting temperature 3400 to 3700 K) at 76 to 81 K/ps, with its pressure corrected to DFT's, to 45% of their starting temperature, and then to 300 K in a few ps. VASP, in r²SCAN+rVV10 without spin, then relaxed each glass's atoms and volume at 0 K. Springs kept the hot anions from pairing. So fast a quench leaves more disorder than a real glass has, and the composition may really crystallise or unmix.", "cell": "Number 2 of 6. One cell's values scatter about the glass's.", "atoms_in_the_cell": {"Ga": 5, "In": 9, "O": 63, "Sn": 21}, "structure": {"method": "A learned potential's quench, last relaxed in r²SCAN+rVV10 by our DFT code.", "cubic_cell_side_angstrom": 10.749, "positions_angstrom": {"Ga": [[2.7, 6.48, 6.78], [5.35, 5.73, 4.93], [9.74, 8.51, 9.46], [7.79, 9.83, 6.19], [0.59, 0.66, 5.57]], "In": [[8.43, 1.95, 0.86], [10.07, 3.25, 6.16], [4.62, 5.75, 9.63], [5.18, 2.8, 10.73], [8.64, 5.64, 4.56], [1.91, 7.93, 9.56], [1.55, 2.06, 3.0], [1.95, 5.15, 1.03], [6.7, 2.77, 3.83]], "O": [[9.79, 7.34, 4.15], [10.24, 10.37, 9.31], [5.55, 9.45, 0.17], [2.59, 7.01, 3.42], [8.67, 8.51, 7.1], [3.0, 8.17, 7.72], [10.49, 1.36, 3.99], [3.14, 6.78, 0.35], [3.38, 4.01, 10.47], [2.07, 0.21, 4.0], [4.92, 0.25, 2.55], [9.32, 6.02, 6.57], [2.26, 9.89, 10.3], [8.35, 3.16, 8.24], [6.95, 6.39, 5.53], [10.28, 0.9, 1.31], [5.73, 6.71, 0.71], [0.4, 9.21, 2.75], [8.47, 10.0, 4.5], [9.94, 1.19, 6.76], [0.41, 6.02, 2.22], [10.39, 4.45, 4.5], [7.5, 0.15, 7.63], [6.19, 9.29, 5.49], [8.28, 6.67, 1.46], [6.18, 4.52, 10.32], [2.49, 4.95, 5.56], [1.96, 1.7, 9.02], [3.6, 2.4, 3.86], [7.95, 8.75, 9.91], [10.16, 2.21, 9.86], [5.28, 3.86, 5.5], [2.23, 1.19, 1.2], [0.56, 9.55, 5.58], [7.91, 3.32, 5.63], [3.67, 1.18, 6.3], [2.69, 5.78, 8.54], [6.04, 1.01, 4.73], [0.18, 4.11, 7.86], [0.24, 7.84, 8.23], [7.86, 0.95, 2.67], [8.65, 9.2, 1.88], [4.77, 10.28, 8.09], [7.55, 4.58, 3.21], [1.34, 7.08, 5.57], [0.67, 4.62, 10.29], [3.68, 9.32, 5.04], [4.45, 0.99, 10.26], [6.14, 8.09, 8.11], [8.62, 6.15, 9.21], [6.09, 8.43, 2.71], [0.03, 7.92, 0.13], [3.23, 9.0, 2.16], [3.44, 3.34, 7.7], [6.39, 2.94, 1.66], [6.06, 5.32, 7.87], [8.73, 3.98, 0.52], [5.02, 5.72, 3.13], [4.34, 6.82, 5.99], [1.33, 2.39, 5.69], [5.67, 2.28, 8.43], [1.95, 4.07, 2.78], [7.57, 0.86, 10.06]], "Sn": [[9.03, 1.15, 8.56], [3.87, 1.32, 8.28], [10.05, 7.62, 2.03], [3.73, 10.47, 0.92], [4.69, 8.68, 6.74], [6.59, 3.51, 7.19], [4.04, 0.51, 4.42], [1.91, 3.84, 8.89], [3.24, 3.14, 5.7], [1.25, 5.54, 4.04], [9.57, 4.38, 9.44], [10.36, 7.79, 6.27], [7.09, 8.24, 0.93], [0.85, 0.69, 10.46], [9.67, 10.64, 2.95], [1.94, 8.88, 4.04], [6.46, 10.04, 9.2], [7.11, 4.98, 1.3], [4.27, 7.29, 2.17], [7.57, 6.69, 7.53], [6.64, 10.18, 3.53]]}}, "density": {"method": "The volume that VASP's r²SCAN+rVV10 gave after the learned potential's quench.", "known_error": "It was 4% from the measured density (root mean square) in 45 oxide glasses and dense films.", "g_per_cm3": 6.53}, "thermal_conductivity": {"method": "Calculated by the harmonic theory of Allen and Feldman, in r²SCAN+rVV10 without spin, by our plane-wave PAW DFT code. That relaxed the cell's atoms again at its volume, to 0.003 eV/Å, and found its force constants by perturbation theory, at 500 eV and Γ. They were interpolated to 4×4×4 wavevectors, with the long-ranged forces of the Born charges. A mode's diffusivity sums its couplings to the others by the heat flux, and we gave that sum's delta function a Gaussian's standard deviation of 1.1 meV, which is four spacings of the lower half of the modes. The modes have Bose–Einstein statistics, and the structure is frozen at every temperature. Anharmonicity, the long free paths of sound waves, any electrons' heat and a film's interfaces are left out.", "known_error": "It usually reads low, and it failed its check on films. For about 55 bulk oxide glasses at room temperature, it gave a median 0.8 of the measured value, and 0.65 to 1.1 for eight in ten. About a quarter of those were measured as diffusivities, which we multiplied by our own heat capacities. For 19 oxide and nitride films the median was 0.8 too, but that range was 0.5 to 1.6, and it predicted the changes between one laboratory's films no better than assuming none. In–Zn and In–Ga–Zn oxides read 0.45 to 0.75, and no oxide of Hf or Zr could be checked. Other temperatures are nearly unchecked, and the cold values can be much lower still, as Si₃N₄'s was at 100 K.", "at_300_k_w_per_m_k": 0.824, "along_x_y_and_z_at_300_k_w_per_m_k": [0.86, 0.801, 0.812], "by_temperature_w_per_m_k": {"100 K": 0.438, "150 K": 0.59, "200 K": 0.696, "250 K": 0.771, "300 K": 0.824, "400 K": 0.89, "500 K": 0.926, "600 K": 0.947}}, "dielectric_response": {"method": "Perturbation theory in r²SCAN+rVV10 by our DFT code, on a shifted 2×2×2 mesh, with the ions' part from the harmonic modes at Γ. One soft mode can dominate that part in a cell.", "known_error": "These weren't themselves checked against measurements. In 356 oxide cells both constants were a median 2% above those of a method in VASP, whose static constant erred by about 25% against measured oxides. That one was 1.6 to 1.8 times too high for five of nine films with much La or Zr, and only 0.4 to 0.6 of the four highest measured constants, those of Nb₂O₅, SrTa₂O₆, LaLuO₃ and a bismuth borate.", "electronic_dielectric_constant": 4.25, "static_dielectric_constant": 13.9, "mean_born_charges_e": {"Ga": 3.05, "In": 3.35, "O": -2.1, "Sn": 4.13}}, "run_times": ["r²SCAN+rVV10 relaxation, perturbation theory with a field and Allen–Feldman sums in our DFT code (98 atoms): 624 s on 16 vCPUs (AMD EPYC)."]}